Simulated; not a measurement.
{"material": "amorphous SiO₂/largely crystalline HfO₂ with an oxide layer of 75% W and 25% Ce", "family": "dipole layers between amorphous silica and largely crystalline hafnia", "design": {"dopant": "W", "codopant": "Ce", "share": 25}, "added_cations_1e14_per_cm2": {"Ce": 1.81, "W": 5.44}, "method": "Learned potentials made this structure. NEP89 quenched the two films, and PET-MAD relaxed them, and then, with every mass set to 25 u, melted the middle of the stack at 5000 K, held it at 3200 K for 4.5 ps, cooled it to 1400 K in 9 ps and then to 100 K, and relaxed it. r²SCAN at 500 eV (PAW, Γ point, dipole correction) then relaxed it for up to 12 steps, towards 0.12 eV/Å. Atoms tagged 0 stayed where the potentials put them, and those tagged 2 moved as one body. The undoped stacks' and crystalline oxides' values were calculated beforehand in the DFT code, with the same PAW files. A threshold shift is the vacuum step of a blank, which is the same stack with a layer of HfO₂, less this stack's.", "check_against_measurements": "This method missed its check: for six elements, differences between mean shifts were 0.32 V off, where 0.25 was allowed and predicting no change gives 0.44. That supports a large change's direction, and not its size. The other quantities are unchecked. No measured shift was compared for Ce. No measured shift was compared for W.", "limits": "There is no silicon channel, gate metal or fixed charge, and the layer was put at the interface by hand. The potentials have no explicit long-range electrostatics. PET-MAD's energies favour large dipoles more than r²SCAN's do, so it probably exaggerates differences between layers. The slab's free faces can set its gap. The melt's height is fixed by an assumed volume for each oxide, which the added thickness mostly repeats.", "note": "This is one small glass. Its step scatters from glass to glass by 0.6 to 1.2 V, depending on the layer, so only the mean of many is a prediction. A state's shares are as the DFT code divides it among the atoms, and another division would give other shares.", "zero_of_the_shifts": "The blank only adds HfO₂ to HfO₂, which should shift nothing, yet its vacuum step lies 0.26 ± 0.05 V from that of the stack with no layer, for an unknown cause. So the zero of these shifts is unsure by about that much, and those from the blank were mostly more negative than the measured ones.", "threshold_shift_of_all_cells_V": {"mean": -0.38, "standard_error": 0.066, "cells": 123, "mean_from_the_stack_with_no_layer": -0.108}, "r2SCAN": {"vacuum_step_hafnia_less_silica_eV": -0.594, "slab_gap_eV": 1.109, "highest_filled_state_shares": {"O": 0.94, "Si": 0.0, "Hf": 0.05, "Ce": 0.01, "W": 0.0}, "lowest_empty_state_shares": {"O": 0.05, "Si": 0.0, "Hf": 0.0, "Ce": 0.95, "W": 0.0}, "threshold_shift_V": -0.956, "largest_force_left_eV_per_angstrom": 0.512, "dopants": {"Ce": {"effective_coordination_number": 4.46, "oxygen_bond_angstrom": 2.222, "share_of_its_oxygens_on_Si": 0.36, "share_of_its_oxygens_on_Hf": 0.18}, "W": {"effective_coordination_number": 4.05, "oxygen_bond_angstrom": 1.797, "share_of_its_oxygens_on_Si": 0.2, "share_of_its_oxygens_on_Hf": 0.4}}, "Si_O_Si_bridges": 44, "oxygens_on_one_Si": 8, "O_O_bonds": 0}, "structure_from_the_learned_potentials": {"cell_angstrom": [10.5, 10.5, 30.0], "elements": "O O Si O O O O O O O Si O O O Si Si O O Si Si O O Si Si O O Si O Si Si O Si Si Si Si Si O Si Si O Si O Si O O O O O Si O O O O O O Si O O O O O O O Si O O Si O O O O O Hf O O Hf O O O O O Hf Hf Hf O Hf O O O O Hf O O O Hf O O Hf Hf O O O O O O O Hf O O O Hf Hf Hf O O O O O O O O Hf O O O Hf Hf Hf O Hf O Hf O O Hf O O O O Hf Hf Hf O O O O Ce O O W O O O O O O O W O O W O O W O W O W O O O O Ce O", "tags": "010111010010110100001001011111000111000000000101000011110111110111111000211212212211112222212211112211211212211121122121221121121222211211221221111111111111111111111111111111", "positions_angstrom": [[8.918, 8.432, 8.18], [3.464, 0.217, 12.038], [9.775, 1.052, 6.947], [7.957, 10.354, 9.88], [9.968, 8.922, 10.602], [5.57, 0.616, 10.846], [4.837, 8.443, 7.778], [9.947, 7.458, 12.686], [6.283, 1.078, 8.394], [0.777, 1.049, 6.359], [6.67, 8.044, 11.939], [5.702, 6.305, 5.35], [0.927, 0.758, 11.067], [4.732, 6.369, 9.723], [7.134, 6.383, 6.222], [1.849, 0.262, 12.302], [3.78, 4.45, 5.095], [2.109, 9.531, 5.234], [1.842, 8.138, 6.076], [5.511, 2.351, 7.749], [7.127, 9.13, 13.024], [2.535, 3.349, 7.049], [4.111, 5.93, 5.746], [8.531, 3.525, 10.252], [6.579, 3.515, 7.526], [1.355, 9.238, 12.51], [0.318, 1.603, 9.822], [4.871, 4.052, 11.197], [10.268, 8.956, 12.208], [8.604, 8.87, 9.728], [4.159, 5.885, 7.37], [8.142, 3.76, 7.248], [2.794, 3.078, 8.618], [2.692, 5.229, 13.247], [3.884, 5.174, 10.519], [10.234, 6.357, 13.81], [8.94, 2.442, 6.647], [2.239, 0.499, 5.933], [9.228, 8.556, 6.59], [8.087, 7.658, 5.82], [5.133, 6.892, 8.213], [8.111, 5.044, 6.223], [3.501, 2.99, 5.784], [4.367, 2.756, 8.817], [4.866, 2.257, 6.274], [9.911, 2.726, 10.543], [2.849, 6.98, 5.427], [9.775, 3.154, 18.931], [3.508, 9.333, 8.108], [3.264, 0.193, 7.214], [6.653, 6.576, 7.764], [2.259, 8.384, 7.645], [7.523, 7.945, 10.527], [4.287, 6.043, 17.437], [3.109, 5.86, 11.8], [4.452, 9.922, 11.012], [0.204, 7.961, 6.132], [2.761, 4.446, 9.558], [7.255, 2.515, 10.228], [6.749, 6.529, 12.559], [5.147, 8.561, 11.508], [2.882, 3.63, 13.225], [8.663, 4.085, 8.759], [6.853, 0.988, 9.89], [3.572, 9.702, 9.671], [8.27, 4.694, 11.315], [7.662, 5.178, 12.75], [1.687, 2.078, 9.128], [1.159, 5.646, 13.6], [9.102, 10.183, 6.338], [2.8, 1.732, 5.002], [9.939, 0.973, 8.567], [10.275, 7.992, 24.572], [6.35, 7.346, 20.518], [8.539, 0.016, 21.302], [6.774, 2.744, 24.574], [1.589, 10.336, 21.426], [1.527, 4.037, 24.946], [3.274, 1.269, 23.184], [5.104, 5.048, 21.342], [10.273, 9.243, 22.988], [3.274, 2.743, 24.572], [3.125, 9.133, 20.772], [8.25, 6.43, 19.715], [0.337, 1.784, 17.07], [10.17, 4.007, 20.873], [8.525, 1.598, 24.998], [3.274, 6.52, 23.186], [6.776, 6.519, 23.186], [8.523, 9.287, 24.946], [8.525, 5.407, 23.473], [8.025, 1.676, 17.552], [10.275, 6.521, 23.182], [1.523, 1.596, 24.996], [1.726, 6.2, 19.494], [5.409, 10.121, 17.582], [1.562, 7.229, 17.586], [10.338, 9.378, 20.877], [3.275, 7.993, 24.573], [5.024, 1.597, 24.998], [3.303, 4.864, 19.441], [7.877, 9.33, 16.112], [10.274, 1.27, 23.185], [1.162, 4.743, 17.919], [6.802, 4.814, 19.351], [5.025, 6.847, 24.998], [8.616, 1.361, 19.443], [6.774, 9.242, 22.989], [10.274, 3.994, 22.992], [8.55, 2.717, 21.007], [6.6, 3.495, 20.912], [1.638, 0.691, 18.195], [6.776, 7.992, 24.573], [9.124, 4.144, 16.397], [2.64, 1.101, 16.284], [5.02, 4.037, 24.946], [8.521, 4.039, 24.948], [1.551, 5.229, 21.328], [6.775, 1.27, 23.186], [5.028, 10.022, 21.075], [8.527, 6.846, 24.998], [5.024, 0.156, 23.473], [8.395, 5.24, 21.386], [4.711, 2.502, 20.777], [3.274, 3.993, 22.988], [4.759, 1.258, 19.024], [6.931, 9.189, 20.884], [1.523, 0.157, 23.471], [1.219, 8.055, 20.301], [5.024, 5.407, 23.474], [5.024, 9.287, 24.946], [8.523, 0.158, 23.473], [6.774, 3.992, 22.99], [3.578, 7.346, 19.982], [2.956, 3.493, 20.843], [1.522, 9.287, 24.944], [1.767, 1.205, 13.625], [6.66, 1.604, 19.839], [3.274, 9.241, 22.989], [10.274, 2.743, 24.574], [5.065, 6.03, 19.531], [1.524, 5.407, 23.474], [1.523, 6.847, 24.998], [2.842, 2.109, 18.982], [10.316, 7.147, 15.259], [8.936, 5.404, 13.748], [5.335, 2.59, 12.655], [1.531, 3.508, 15.63], [3.664, 5.912, 14.45], [2.604, 2.272, 14.935], [0.632, 9.636, 16.88], [6.748, 3.982, 13.369], [4.364, 2.638, 14.89], [9.331, 7.618, 18.028], [7.563, 9.684, 18.932], [8.635, 1.445, 14.878], [9.488, 10.07, 13.058], [0.129, 7.954, 16.887], [6.686, 7.24, 18.097], [5.36, 2.416, 17.55], [4.923, 6.232, 15.811], [8.777, 8.026, 20.8], [7.572, 1.449, 12.357], [6.751, 8.958, 17.397], [10.16, 5.722, 19.653], [0.029, 3.545, 17.256], [6.169, 0.906, 14.417], [7.813, 0.38, 13.72], [6.22, 5.075, 15.749], [10.426, 0.225, 19.324], [3.173, 10.11, 19.029], [5.567, 7.89, 15.825], [6.908, 2.58, 16.167], [1.17, 2.708, 20.959]]}, "structure_after_r2SCAN": {"cell_angstrom": [10.5, 10.5, 30.0], "elements": "O O Si O O O O O O O Si O O O Si Si O O Si Si O O Si Si O O Si O Si Si O Si Si Si Si Si O Si Si O Si O Si O O O O O Si O O O O O O Si O O O O O O O Si O O Si O O O O O Hf O O Hf O O O O O Hf Hf Hf O Hf O O O O Hf O O O Hf O O Hf Hf O O O O O O O Hf O O O Hf Hf Hf O O O O O O O O Hf O O O Hf Hf Hf O Hf O Hf O O Hf O O O O Hf Hf Hf O O O O Ce O O W O O O O O O O W O O W O O W O W O W O O O O Ce O", "tags": "010111010010110100001001011111000111000000000101000011110111110111111000211212212211112222212211112211211212211121122121221121121222211211221221111111111111111111111111111111", "positions_angstrom": [[8.918, 8.432, 8.18], [3.43, 0.175, 12.006], [9.775, 1.052, 6.947], [7.877, 10.239, 9.748], [9.876, 8.872, 10.624], [5.588, 0.566, 10.858], [4.837, 8.443, 7.778], [10.082, 7.129, 12.436], [6.283, 1.078, 8.394], [0.777, 1.049, 6.359], [6.577, 7.89, 11.847], [5.702, 6.305, 5.35], [0.879, 0.671, 11.032], [4.692, 6.4, 9.714], [7.134, 6.383, 6.222], [1.801, 0.115, 12.231], [3.78, 4.45, 5.095], [2.109, 9.531, 5.234], [1.842, 8.138, 6.076], [5.511, 2.351, 7.749], [7.089, 8.939, 12.928], [2.535, 3.349, 7.049], [4.111, 5.93, 5.746], [8.546, 3.486, 10.239], [6.579, 3.515, 7.526], [1.387, 9.063, 12.361], [0.329, 1.582, 9.816], [4.864, 4.09, 11.098], [10.297, 8.696, 12.186], [8.547, 8.78, 9.72], [4.159, 5.885, 7.37], [8.142, 3.76, 7.248], [2.794, 3.078, 8.618], [2.555, 4.958, 13.08], [3.84, 5.19, 10.465], [10.184, 6.071, 13.632], [8.94, 2.442, 6.647], [2.239, 0.499, 5.933], [9.228, 8.556, 6.59], [8.087, 7.658, 5.82], [5.133, 6.892, 8.213], [8.111, 5.044, 6.223], [3.501, 2.99, 5.784], [4.367, 2.756, 8.817], [4.866, 2.257, 6.274], [9.958, 2.742, 10.517], [2.849, 6.98, 5.427], [9.436, 2.809, 18.619], [3.508, 9.333, 8.108], [3.264, 0.193, 7.214], [6.653, 6.576, 7.764], [2.259, 8.384, 7.645], [7.448, 7.819, 10.449], [4.131, 5.757, 17.287], [3.008, 5.781, 11.747], [4.444, 9.887, 11.001], [0.204, 7.961, 6.132], [2.729, 4.467, 9.497], [7.281, 2.454, 10.27], [6.582, 6.372, 12.459], [5.078, 8.49, 11.453], [2.894, 3.382, 12.954], [8.663, 4.085, 8.759], [6.87, 0.94, 9.888], [3.563, 9.72, 9.657], [8.252, 4.669, 11.264], [7.534, 5.048, 12.671], [1.718, 2.055, 9.154], [0.975, 5.144, 13.376], [9.102, 10.183, 6.338], [2.8, 1.732, 5.002], [9.939, 0.973, 8.567], [9.782, 7.52, 24.285], [5.844, 7.062, 19.968], [8.097, -0.408, 21.043], [6.282, 2.272, 24.287], [1.084, 9.909, 21.143], [1.035, 3.565, 24.659], [2.782, 0.797, 22.898], [4.615, 4.592, 21.101], [9.78, 8.771, 22.701], [2.782, 2.27, 24.285], [2.641, 8.72, 20.525], [7.767, 6.011, 19.435], [0.134, 1.503, 16.755], [9.722, 3.61, 20.6], [8.032, 1.126, 24.712], [2.782, 6.048, 22.9], [6.283, 6.047, 22.899], [8.03, 8.815, 24.659], [8.032, 4.934, 23.187], [7.669, 1.386, 17.334], [9.783, 6.049, 22.896], [1.031, 1.124, 24.71], [1.229, 5.827, 19.232], [5.116, 9.54, 17.587], [1.701, 6.973, 17.425], [9.847, 8.934, 20.576], [2.782, 7.521, 24.287], [4.532, 1.124, 24.711], [2.777, 4.453, 19.127], [7.468, 9.341, 15.761], [9.781, 0.798, 22.899], [0.606, 4.643, 17.51], [6.29, 4.418, 19.082], [4.533, 6.374, 24.711], [8.215, 0.922, 19.162], [6.281, 8.77, 22.703], [9.781, 3.522, 22.705], [8.111, 2.296, 20.665], [6.179, 3.058, 20.638], [1.24, 0.388, 18.042], [6.283, 7.52, 24.286], [8.751, 3.742, 16.066], [2.579, 0.881, 16.23], [4.528, 3.565, 24.66], [8.028, 3.567, 24.661], [1.071, 4.778, 21.039], [6.282, 0.798, 22.9], [4.54, 9.615, 20.865], [8.034, 6.374, 24.712], [4.532, -0.316, 23.186], [7.865, 4.768, 21.097], [4.323, 2.105, 20.489], [2.782, 3.521, 22.702], [4.374, 0.803, 18.772], [6.452, 8.874, 20.553], [1.031, -0.315, 23.184], [0.754, 7.648, 20.048], [4.532, 4.935, 23.187], [4.531, 8.815, 24.66], [8.03, -0.314, 23.186], [6.282, 3.52, 22.704], [3.076, 6.877, 19.913], [2.507, 3.058, 20.54], [1.03, 8.815, 24.658], [1.641, 0.98, 13.592], [6.241, 0.992, 19.64], [2.782, 8.769, 22.702], [9.782, 2.271, 24.287], [4.522, 5.58, 19.385], [1.031, 4.935, 23.187], [1.031, 6.374, 24.712], [2.496, 1.763, 18.783], [10.435, 6.888, 15.025], [8.759, 5.328, 13.707], [5.121, 2.524, 12.508], [1.411, 3.272, 15.461], [3.42, 5.627, 14.352], [2.501, 2.012, 14.894], [0.768, 9.41, 16.546], [6.678, 3.775, 13.203], [4.251, 2.448, 14.769], [9.529, 7.54, 17.769], [7.437, 9.347, 18.633], [8.503, 1.229, 14.791], [9.554, 9.607, 13.287], [0.316, 7.71, 16.633], [6.981, 6.905, 17.61], [5.059, 1.942, 17.319], [4.729, 5.941, 15.649], [8.246, 7.605, 20.532], [8.145, 1.018, 12.079], [6.604, 8.636, 17.114], [9.668, 5.349, 19.417], [-0.35, 3.234, 16.974], [6.117, 0.932, 13.834], [7.903, 0.137, 13.541], [5.992, 4.756, 15.553], [10.019, -0.156, 19.045], [2.743, 9.729, 18.8], [5.398, 7.58, 15.594], [6.588, 2.275, 15.903], [0.703, 2.281, 20.623]]}, "run_times": ["melt and quench of 2 cells with the learned potential PET-MAD, 64 runs (174 atoms): 2,205 to 5,605 s each on 4 vCPUs (AMD EPYC, Intel Xeon).", "r²SCAN relaxation, 128 runs (174 atoms): 479 to 16,549 s each on 16 vCPUs (AMD EPYC, Intel Xeon).", "HSE06 single point, 4 runs (174 atoms): 662 to 1,140 s each on 16 vCPUs (AMD EPYC, Intel Xeon)."]}